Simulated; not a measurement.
{"formula": "Sr3Lu2O6", "space_group": "I4/mmm", "property": "electric field gradients and quadrupole couplings", "method": {"name": "r²SCAN", "program": "dft", "known_error": "In our tests on 74 crystals, 83 quadrupole couplings of various elements lay typically 10% from the measured ones, and within 25% four times in five, though small ones can be far off."}, "notes": ["The gradients are for atoms at rest. Vzz is the tensor's principal value of largest size. A coupling is the size of eQVzz/h, for the isotope's tabulated quadrupole moment Q (Stone, IAEA, INDC(NDS)-0833, 2021). A site's number counts its element's sites in the structure's order.", "Spin–orbit coupling is left out, which can move the gradients at and beside Lu. In our tests it moved some heavy elements' by next to nothing, and Bi's in Bi₂Se₃ by over half.", "The remaining notes are on the crystal's structure and ground state.", "The gap in r²SCAN is typically 20 to 30% too narrow, by our tests."], "structure": {"cell": {"a": 4.215, "c": 20.238}, "sites": [["Sr", "2a", 0, 0, 0], ["Sr", "4e", 0, 0, 0.1819], ["Lu", "4e", 0, 0, 0.3996], ["O", "4e", 0, 0, 0.2982], ["O", "8g", 0, 0.5, 0.0806]], "relaxed_in": "r²SCAN", "starting_structure": "a guess, made by putting other elements into a structure that a learned potential had relaxed, and scaling its cell"}, "values": {"sites": {"Sr1": {"Vzz_1e21_V_per_m2": -1.69, "asymmetry": 0.0, "isotope": "87Sr", "quadrupole_coupling_size_MHz": 12.4, "highest_NQR_line_MHz": 2.07}, "Sr2": {"Vzz_1e21_V_per_m2": -10.2, "asymmetry": 0.0, "isotope": "87Sr", "quadrupole_coupling_size_MHz": 74.9, "highest_NQR_line_MHz": 12.5}, "Lu": {"Vzz_1e21_V_per_m2": 35.8, "asymmetry": 0.0, "isotope": "175Lu", "quadrupole_coupling_size_MHz": 3024, "highest_NQR_line_MHz": 648}, "O1": {"Vzz_1e21_V_per_m2": -3.58, "asymmetry": 0.0, "Vzz_axis": "along c (towards a neighbouring Lu)", "isotope": "17O", "quadrupole_coupling_size_MHz": 2.22, "highest_NQR_line_MHz": 0.665}, "O2": {"Vzz_1e21_V_per_m2": 2.58, "asymmetry": 0.66, "Vzz_axis": "along c", "isotope": "17O", "quadrupole_coupling_size_MHz": 1.6, "highest_NQR_line_MHz": 0.447}}}, "ground_state": {"method": "r²SCAN", "program": "dft", "energy_above_hull_meV_per_atom": 125, "magnetic_order": "none"}, "notes_on_the_results": {"notes": ["By Löwdin's projections, O1's p orbital along the axis of Vzz holds 1.68 electrons, and the two across it 1.65 each on average; O2's p orbital along the axis of Vzz holds 1.64 electrons, and the two across it 1.68 each on average. These counts move charge from anions to cations, so they compare only between sites with like neighbours, and to about 0.03 electron. In our tests an imbalance of under 0.2 electron followed the gradient poorly."]}, "run_times": {"this_property": ["r²SCAN single point with electric field gradients (11 atoms, 243 k-points): 8 s on 4 vCPUs (AMD EPYC).", "r²SCAN single point (11 atoms, 243 k-points): 11 s on 4 vCPUs (AMD EPYC).", "Together these used 76 vCPU-seconds."]}}